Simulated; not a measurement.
{"formula": "La5ScZn6", "space_group": "Immm", "property": "electric field gradients and quadrupole couplings", "method": {"name": "r²SCAN", "program": "dft", "known_error": "In our tests on 74 crystals, 83 quadrupole couplings of various elements lay typically 10% from the measured ones, and within 25% four times in five, though small ones can be far off."}, "notes": ["The gradients are for atoms at rest. Vzz is the tensor's principal value of largest size. A coupling is the size of eQVzz/h, for the isotope's tabulated quadrupole moment Q (Stone, IAEA, INDC(NDS)-0833, 2021). A site's number counts its element's sites in the structure's order."], "caution": "Some of these results are doubtful; see the notes after them.", "structure": {"cell": {"a": 5.164, "b": 7.368, "c": 15.697}, "sites": [["La", "2a", 0, 0, 0], ["La", "4i", 0, 0, 0.3222], ["La", "4j", 0.5, 0, 0.1628], ["Sc", "2d", 0.5, 0, 0.5], ["Zn", "4h", 0, 0.2029, 0.5], ["Zn", "8l", 0, 0.2776, 0.1526]], "relaxed_in": "r²SCAN", "starting_structure": "a calculated one from the Alexandria database"}, "values": {"sites": {"La1": {"Vzz_1e21_V_per_m2": -10.6, "asymmetry": 0.32, "isotope": "139La", "quadrupole_coupling_size_MHz": 52.9, "highest_NQR_line_MHz": 11.2}, "La2": {"Vzz_1e21_V_per_m2": 3.36, "asymmetry": 0.1, "isotope": "139La", "quadrupole_coupling_size_MHz": 16.7, "highest_NQR_line_MHz": 3.58}, "La3": {"Vzz_1e21_V_per_m2": -3.89, "asymmetry": 0.32, "isotope": "139La", "quadrupole_coupling_size_MHz": 19.4, "highest_NQR_line_MHz": 4.11}, "Sc": {"Vzz_1e21_V_per_m2": 1.58, "asymmetry": 0.6, "Vzz_axis": "along b", "isotope": "45Sc", "quadrupole_coupling_size_MHz": 8.39, "highest_NQR_line_MHz": 1.73}, "Zn1": {"Vzz_1e21_V_per_m2": 2.04, "asymmetry": 0.48, "isotope": "67Zn", "quadrupole_coupling_size_MHz": 6.03, "highest_NQR_line_MHz": 1.74}, "Zn2": {"Vzz_1e21_V_per_m2": 1.51, "asymmetry": 0.96, "isotope": "67Zn", "quadrupole_coupling_size_MHz": 4.45, "highest_NQR_line_MHz": 1.18}}}, "ground_state": {"method": "r²SCAN", "program": "dft", "energy_above_hull_meV_per_atom": 27, "magnetic_order": "none"}, "notes_on_the_results": {"notes": ["At La1, La2, La3, Zn1 and Zn2, a coarser mesh of k-points may change the gradient by up to a quarter, or by 0.04 × 10²¹ V/m² where it is small.", "Where the asymmetry is near 1, Vzz's sign and axis say little."]}, "run_times": {"this_property": ["r²SCAN single point with electric field gradients, 2 runs (12 atoms): 13 s (320 k-points) and 19 s (648 k-points) on 16 vCPUs (AMD EPYC)."]}}